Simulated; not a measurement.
{"series": "Core levels after adsorption of the compounds MF6 on hydroxylated monoclinic HfO₂(-111), with 2.3 terminal OH and 2.3 bridging OH per nm²", "what_changes": "the central atom M", "about": "These values are gathered from the members' own records, and the series may have further members that aren't given here. A pair of members is compared in the methods that have both. The methods disagree on it if two put it in opposite orders, each by more than any stated margin, and it's otherwise too close to tell if one is within that margin. Signs are counted likewise. A percentage is null where the mean size is within the margin. Agreement between methods doesn't show that they're right.", "quantities": [{"quantity": "F 1s binding energy from the clean face's vacuum level, in eV", "methods_and_checks": ["Plane-wave PAW DFT in VASP 6.6.1, as the difference of total energies with and without a core hole, corrected on a surface for the hole's periodic images. Each functional takes the same structure, which r²SCAN+rVV10 in our DFT code relaxed, mostly from a learned potential's proposal. Each element's binding energies are tied to one measured line, so the functionals' agreement on their size shows little, and it's their changes between members that test them. The runs have a frozen core, and on our test molecules r²SCAN's 2p shifts of Al, Si, P and S were on average 6 to 7% larger than all-electron PySCF's, by up to 0.6 eV, and some metals' were off by as large a share or more. A small shift whose initial- and final-state parts nearly cancel can be off by a larger one. A member with unlike atoms of an element gives the sort that its note names. Unless the quantity names an element, that atom can be of another element from one member to the next, as the one that binds comes first. Outside metals each face has its own zero, its vacuum level, so a change of binding energy between faces includes that of their potentials, and spectra wouldn't show it as it stands. Members can differ in their site and coverage, and their own records have the known errors."], "members": [{"member": "SF6", "note": "1s of F in SF6, bonded to S, and to Hf of the surface; its own record has a doubt; its sort is unchecked against measurements. Its energy was slow to settle, probably as electrons drifted into a level that the hole pulls down, so every functional's value may include some or all of that transfer.", "HSE06": 693.87, "PBEsol": 693.64}, {"member": "MoF6", "note": "1s of F in MoF6, bonded to Mo, and to Hf of the surface; its own record has a doubt; its sort is unchecked against measurements", "r²SCAN": 690.0, "HSE06": 690.01, "PBEsol": 689.99}, {"member": "WF6", "note": "1s of F in WF6, bonded to W, and to Hf of the surface; its sort is unchecked against measurements", "r²SCAN": 690.08, "HSE06": 690.06, "PBEsol": 690.03}]}, {"quantity": "shift of the named atom's line from the free molecule's, in eV", "methods_and_checks": ["Plane-wave PAW DFT in VASP 6.6.1, as the difference of total energies with and without a core hole, corrected on a surface for the hole's periodic images. Each functional takes the same structure, which r²SCAN+rVV10 in our DFT code relaxed, mostly from a learned potential's proposal. Each element's binding energies are tied to one measured line, so the functionals' agreement on their size shows little, and it's their changes between members that test them. The runs have a frozen core, and on our test molecules r²SCAN's 2p shifts of Al, Si, P and S were on average 6 to 7% larger than all-electron PySCF's, by up to 0.6 eV, and some metals' were off by as large a share or more. A small shift whose initial- and final-state parts nearly cancel can be off by a larger one. A member with unlike atoms of an element gives the sort that its note names. Unless the quantity names an element, that atom can be of another element from one member to the next, as the one that binds comes first. Outside metals each face has its own zero, its vacuum level, so a change of binding energy between faces includes that of their potentials, and spectra wouldn't show it as it stands. Members can differ in their site and coverage, and their own records have the known errors."], "members": [{"member": "SF6", "note": "1s of F in SF6, bonded to S, and to Hf of the surface; counted from free SF6's F bonded to S; its own record has a doubt; its sort is unchecked against measurements. Its energy was slow to settle, probably as electrons drifted into a level that the hole pulls down, so every functional's value may include some or all of that transfer.", "HSE06": -1.01, "PBEsol": -1.15}, {"member": "MoF6", "note": "3d5/2 of Mo in MoF6, bonded to 6 F, and to 2 O of the surface; counted from free MoF6's Mo bonded to 6 F; its own record has a doubt; its sort is unchecked against measurements. Its energy was slow to settle, probably as electrons drifted into a level that the hole pulls down, so every functional's value may include some or all of that transfer. Its values, but for PBEsol's, are from a second start, which stops sooner, with less transfer of electrons, and where a transfer is real the first may be the better.", "r²SCAN": -3.99, "HSE06": -4.03, "PBEsol": -3.91}, {"member": "WF6", "note": "4f7/2 of W in WF6, bonded to 6 F, and to 2 O of the surface; counted from free WF6's W bonded to 6 F; its own record has a doubt; its sort is unchecked against measurements. Its energy was slow to settle, probably as electrons drifted into a level that the hole pulls down, so every functional's value may include some or all of that transfer.", "r²SCAN": -3.47, "HSE06": -3.49, "PBEsol": -3.37}]}, {"quantity": "shift from the substrate's own line, of a surface atom that the species has changed, in eV", "methods_and_checks": ["Plane-wave PAW DFT in VASP 6.6.1, as the difference of total energies with and without a core hole, corrected on a surface for the hole's periodic images. Each functional takes the same structure, which r²SCAN+rVV10 in our DFT code relaxed, mostly from a learned potential's proposal. Each element's binding energies are tied to one measured line, so the functionals' agreement on their size shows little, and it's their changes between members that test them. The runs have a frozen core, and on our test molecules r²SCAN's 2p shifts of Al, Si, P and S were on average 6 to 7% larger than all-electron PySCF's, by up to 0.6 eV, and some metals' were off by as large a share or more. A small shift whose initial- and final-state parts nearly cancel can be off by a larger one. A member with unlike atoms of an element gives the sort that its note names. Unless the quantity names an element, that atom can be of another element from one member to the next, as the one that binds comes first. Outside metals each face has its own zero, its vacuum level, so a change of binding energy between faces includes that of their potentials, and spectra wouldn't show it as it stands. Members can differ in their site and coverage, and their own records have the known errors."], "members": [{"member": "SF6", "note": "4f7/2 of surface Hf bonded to 6 O, and to F of the species; its sort is unchecked against measurements", "r²SCAN": -0.09, "HSE06": -0.08, "PBEsol": -0.07}, {"member": "MoF6", "note": "4f7/2 of surface Hf bonded to 6 O, and to F of the species; its own record has a doubt; its sort is unchecked against measurements", "r²SCAN": 0.27, "HSE06": 0.3, "PBEsol": 0.25}, {"member": "WF6", "note": "4f7/2 of surface Hf bonded to 6 O, and to F of the species; its sort is unchecked against measurements", "r²SCAN": 0.3, "HSE06": 0.33, "PBEsol": 0.28}], "agreement": {"margin": 0.1, "all methods": {"on_each_member's_sign": {"agree": 2, "disagree": 0, "too_close_to_tell": 1}, "on_each_pair's_order": {"agree": 2, "disagree": 0, "too_close_to_tell": 1}}, "HSE06 against r²SCAN": {"on_each_member's_sign": {"agree": 2, "disagree": 0, "too_close_to_tell": 1}, "on_each_pair's_order": {"agree": 2, "disagree": 0, "too_close_to_tell": 1}, "mean_difference": 0.0233, "mean_absolute_difference_as_percent_of_the_mean_size": 10.6, "mean_absolute_difference_in_changes_between_members_as_percent_of_their_mean_size": 5.1}, "PBEsol against r²SCAN": {"on_each_member's_sign": {"agree": 2, "disagree": 0, "too_close_to_tell": 1}, "on_each_pair's_order": {"agree": 2, "disagree": 0, "too_close_to_tell": 1}, "mean_difference": -0.00667, "mean_absolute_difference_as_percent_of_the_mean_size": 9.1, "mean_absolute_difference_in_changes_between_members_as_percent_of_their_mean_size": 10.3}}}]}